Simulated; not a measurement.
{"formula": "BaPtSn2", "space_group": "R-3m", "property": "relaxed structure and formation energy", "method": {"name": "r²SCAN", "program": "our DFT code", "known_error": "On alloys and other crystals with few anions or none in our tests, it missed measured formation enthalpies by 0.05 eV per atom and volumes by 1.5% on average. Its competing phases and elements may have used any of our builds. Put on one zero, their energies agreed within 0.13 meV per atom in nine of ten, but about one magnetic run in fifty ended in another state."}, "notes": ["A learned potential took the relaxation's first steps, and DFT finished it. No distortion of lower symmetry was looked for, except any that an order of spins or orbitals brings, so the crystal may be unstable against one.", "The values with spin–orbit coupling rest on a further run, with no atom moved. All the others leave it out. In our tests on six compounds, our DFT code and VASP differed by 0.01 eV per atom on average in the coupling's effect on the formation energy.", "The hull is built from a list of measured and predicted phases of these elements, in the same method. Most of those were relaxed by a learned potential and then loosely by DFT, which in a few left the potential's cell as it was.", "In our tests the cohesive energies of 22 transition metals missed by 0.4 eV per atom on average, and a compound carries its elements' errors in proportion.", "The states at the Fermi level are averaged over about 0.1 eV.", "The formation energy is relative to bcc Ba, fcc Pt and grey Sn.", "r²SCAN puts grey tin, the reference for Sn, about 0.1 eV per atom too far below white tin, the metal (against the real difference in Mehl et al., arXiv:2010.07168). So a metal's formation energy can be about 0.1 eV too high for each Sn atom, as our fit to measured intermetallics also finds, with a wide scatter. That changes its energy above the hull only where elemental Sn is a competing phase."], "values": {"formation_energy_eV_per_atom": -0.796, "energy_above_hull_meV_per_atom": 24, "cohesive_energy_eV_per_atom": 4.36, "band_gap_eV": 0.0, "states_at_fermi_level_per_eV_per_atom": 0.35, "unenhanced_sommerfeld_coefficient_mJ_per_K2_per_mol_of_atoms": 0.83, "density_g_per_cm3": 8.3, "volume_Å3_per_atom": 28.49, "magnetic_order": "none", "formation_energy_with_spin_orbit_eV_per_atom": -0.78, "band_gap_with_spin_orbit_eV": 0.0, "states_at_fermi_level_with_spin_orbit_per_eV_per_atom": 0.35, "dimensions_of_bonding": 3, "is_polar": false, "nearest_neighbours_Å": {"Pt–Sn": 2.77, "Ba–Sn": 3.49}, "neighbours": {"Ba": "6 Sn at 3.49 Å [octahedron, angles 81 to 99°; 2 more Sn at 4.09 Å]", "Pt": "6 Sn at 2.77 Å", "Sn": "3 Pt at 2.77 Å, 3 Sn at 3.17 Å and 3 Ba at 3.49 Å [1 more Ba at 4.09 Å]"}, "lowest_mixture_of_other_formulas": [{"formula": "BaPtSn3", "space_group": "I4mm", "share_of_atoms": 0.625, "formation_energy_eV_per_atom": -0.734, "structure_is_from": "the Materials Project"}, {"formula": "BaPtSn", "space_group": "P2_13", "share_of_atoms": 0.375, "formation_energy_eV_per_atom": -0.963, "structure_is_by_analogy": true}], "energy_above_that_mixture_meV_per_atom": 24}, "structure": {"cell": {"a": 4.534, "c": 19.206}, "sites": [["Ba", "3a", 0, 0, 0], ["Pt", "3b", 0, 0, 0.5], ["Sn", "6c", 0, 0, 0.2131]], "relaxed_in": "r²SCAN", "before_relaxation": {"source": "a calculated one from the Alexandria database", "space_group": "R-3m", "cell": {"a": 4.559, "c": 19.324}, "sites": [["Ba", "3a", 0, 0, 0], ["Pt", "3b", 0, 0, 0.5], ["Sn", "6c", 0, 0, 0.214]]}}, "notes_on_the_results": {"notes": ["Another structure of this formula, one from Alexandria in space group Cmcm, lies 23 meV per atom below the crystal. That structure has a formation energy of −0.818 eV per atom and 27.7 Å³ per atom, and is listed with 8 atoms in its primitive cell. On its own mesh of k-points, that structure's gap is zero in r²SCAN.", "No moments survive from a start with parallel spins."]}, "run_times": {"relaxation_and_ground_state": ["The learned potential PET-MAD, first guess at the structure, which DFT may not use (4 atoms): 12 s on 4 vCPUs (AMD EPYC).", "Our DFT code, r²SCAN single point, 3 runs (4 atoms): from 3 s (320 k-points, light settings) to 10 s (320 k-points, spin-polarised, light settings) on 4 vCPUs, summing to 17 s.", "Our DFT code, r²SCAN relaxation (4 atoms, 320 k-points, 5 steps): 6 s on 4 vCPUs (AMD EPYC).", "Our DFT code, r²SCAN relaxation (4 atoms, 2,048 k-points, 4 steps): 10 s on 16 vCPUs (AMD EPYC).", "Our DFT code, r²SCAN single point with band energies (4 atoms, 392 k-points, bands at 213 k-points): 7 s on 4 vCPUs (AMD EPYC).", "Our DFT code, r²SCAN single point with density of states (4 atoms, 1,323 k-points): 23 s on 4 vCPUs (Intel Xeon).", "Our DFT code, r²SCAN+SOC single point with density of states (4 atoms, 1,323 k-points): 12 s on 16 vCPUs (AMD EPYC).", "Together these used 10 vCPU-minutes."]}}